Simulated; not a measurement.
{"formula": "C18H14MnN8O4", "space_group": "P-1", "property": "magnetic ground state among collinear orders", "method": {"name": "r²SCAN+rVV10", "program": "dft", "known_error": "On insulators without a U in our tests, it told rightly whether a magnet has a net moment or is an antiferromagnet in 124 of 135, missed measured ordered moments by 0.4 μB on average, and gave an order to 9 of 22 that really have none. Its competing phases and elements may have used any of our builds. Put on one zero, their energies agreed within 0.13 meV per atom in nine of ten, but about one magnetic run in fifty ended in another state."}, "notes": ["The moments are spins alone, and a site's is that within a sphere whose radius is about 0.4 of its atom's shortest bond.", "Without a U, the gap in r²SCAN+rVV10 of a compound with moments on an open d shell can be several times too narrow."], "caution": "Some of these results are doubtful; see the notes after them.", "structure": {"cell": {"a": 8.066, "b": 8.013, "c": 9.123, "alpha": 85.81, "beta": 70.74, "gamma": 68.36}, "sites": [["Mn", "1a", 0, 0, 0], ["C", "2i", 0.0981, 0.4925, 0.6945], ["C", "2i", 0.1852, 0.5665, 0.0523], ["C", "2i", 0.2358, 0.3187, 0.2315], ["C", "2i", 0.2649, 0.5279, 0.5831], ["C", "2i", 0.2849, 0.3921, 0.0843], ["C", "2i", 0.2858, 0.0853, 0.4144], ["C", "2i", 0.36, 0.1656, 0.2791], ["C", "2i", 0.4433, 0.298, 0.9575], ["C", "2i", 0.4471, 0.9106, 0.8007], ["O", "2i", 0.055, 0.0254, 0.2135], ["O", "2i", 0.0699, 0.3894, 0.3402], ["N", "2i", 0.1076, 0.7086, 0.0169], ["N", "2i", 0.2215, 0.0205, 0.5255], ["N", "2i", 0.2863, 0.9756, 0.8656], ["N", "2i", 0.4297, 0.7717, 0.1521], ["H", "2i", 0.0408, 0.9879, 0.6914], ["H", "2i", 0.0805, 0.5235, 0.8141], ["H", "2i", 0.1091, 0.3542, 0.6809], ["H", "2i", 0.1766, 0.9369, 0.214], ["H", "2i", 0.2552, 0.6646, 0.6015], ["H", "2i", 0.2763, 0.5078, 0.4627], ["H", "2i", 0.3925, 0.4332, 0.6026]], "relaxed_in": "r²SCAN+rVV10", "starting_structure": "a measured one from the Crystallography Open Database"}, "values": {"magnetic_order": "ferromagnetic", "kind_of_order_is_decided_in_this_method": false, "net_moment_μB_per_formula_unit": 5.0, "magnetisation_T": 0.11, "site_moments_μB": {"Mn": 4.2}, "list_of_orders": [{"order": "spins opposed in none of the Mn–Mn pairs at 8.01 Å, all at 8.07 Å and all at 9.12 Å", "energy_meV_per_magnetic_atom": -0.3}, {"order": "spins opposed in none of the Mn–Mn pairs at 8.01 Å, all at 8.07 Å and none at 9.12 Å", "energy_meV_per_magnetic_atom": -0.3}, {"order": "spins opposed in all of the Mn–Mn pairs at 8.01 Å, none at 8.07 Å and none at 9.12 Å", "energy_meV_per_magnetic_atom": -0.3}, {"order": "spins opposed in all of the Mn–Mn pairs at 8.01 Å, none at 8.07 Å and all at 9.12 Å", "energy_meV_per_magnetic_atom": -0.3}, {"order": "parallel spins", "energy_meV_per_magnetic_atom": 0}]}, "ground_state": {"method": "r²SCAN+rVV10", "program": "dft", "energy_above_hull_meV_per_atom": 344}, "notes_on_the_results": {"notes": ["By their coarse meshes of k-points, the list's energies can be several meV off.", "Its volume ends 8% smaller than in the measured structure from which it began. The calculation leaves out thermal and zero-point expansion.", "The magnetic order is undecided, since the lowest states are too close to rank with confidence. One of them has opposed spins and no net moment, and the values are for another. The spins lie 8.0 Å or more apart and hardly couple, so they would be paramagnetic at all but the lowest temperatures.", "No state is clearly lower than this one, of those found from 12 collinear starts. The list's distances and energies, per Mn, are from rougher runs with fewer k-points, on the structure relaxed from parallel spins. With the full k-points, and relaxed only where that promised a gain, the best other state lies 0.3 meV per Mn lower. That is so slight that parallel spins are shown by convention. The gap depends on the order: in r²SCAN+rVV10 and on the same k-points, another state, with opposed spins and no net moment, has a gap that is 0.07 eV wider. The list leaves out further states, from 0.0 up.", "Holding a net 1 μB per Mn in place of 5 costs 1.7 eV with no atom moved, so that wasn't relaxed. Holding a net 3 μB per Mn in place of 5 costs 1.5 eV with no atom moved, so that wasn't relaxed."]}}